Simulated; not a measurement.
{"material": "amorphous Sb₃₆Ge₈Te₅₆", "family": "selector and phase-change alloys", "design": {"base": "Te", "second": "Ge", "second_percent": 8, "third": "Sb", "third_percent": 36, "fourth": null, "fourth_percent": 0}, "nominal_atomic_percent": {"Ge": 8.0, "Sb": 36.0, "Te": 56.0}, "method": "One cell of this glass, which learned potentials quenched from the melt and DFT then relaxed. One cell's values scatter about the glass's. The melts were cooled under a load, which was chosen to bring six trial glasses near their measured densities. So fast a quench leaves more disorder than a real glass has, and the composition may really crystallise or unmix. The cells were relaxed in r²SCAN+rVV10 at one k-point, without spin, first by VASP and then more tightly by our DFT code, which moved this cell's atoms by up to 0.07 Å. The density, the neighbours, the spectrum and HSE06's levels are our DFT code's, of the cells as it left them. The moduli, the formation energy and any dielectric constant are VASP's, of the cells as VASP had left them. A cell counts as relaxed if no force is over 0.15 eV/Å. A learned potential proposes how the ions follow a strain or a field, and directions in which it slides are pinned. That can leave one cell's modulus a fifth too high. The moduli are Voigt's averages, an upper bound. Neighbours are counted within 0.4 Å of the sum of their covalent radii but not across four-membered rings, and their means are over the atoms. The mean bond length averages each kind of bond's median. The formation energy is from the elements' crystals and molecules, whose runs had their own cutoff and k-meshes, with no correction. The electrons' responses are plain r²SCAN's. The spectrum is our DFT code's, of independent electrons on a 2×2×2 mesh, with the empty bands raised by HSE06's shift. Tauc's line is fitted where α is 100,000 to 400,000 per cm. The index is at 1550 nm, from that spectrum alone. The index leaves out the defects' absorption, below the Tauc gap or under 0.25 eV in r²SCAN. A nearly gapless cell's index can be a fifth from the others'. In plain r²SCAN this cell's gap is 0.47 eV at Γ, but 0.32 eV on the spectrum's mesh, so a gap at Γ overstates its band gap.", "check_against_measurements": {"summary": "Against measurements on chalcogenide films and glasses, this method's mean error, and its root-mean-square error in a change, were: density 3% low and 4% (32 cases, and 1 with no value); Young's modulus 14% low and 20% (32 cases); index 7% high and 11% (18 cases); dielectric constant κ 4% high and 24% (8 cases, and 2 with no value); Tauc gap 22% low and 29% (27 cases). Over amorphous materials of all sorts, they were 1% high and 2% for 50 bond lengths, and 1% high and 13% for 53 coordination numbers. Between like materials the Tauc gap did no better than predicting no change. There were too few cases to judge dielectric constant κ. No formation energy or thermal conductivity was compared. The check didn't have our DFT code's relaxation, spectra and levels, so the errors with those are untested.", "properties": {"density": {"bar": "met", "least_change_taken_as_resolved": "10%"}, "Young's modulus": {"bar": "missed, with an error in a change of 20%, against a bar of 13% and 44% for predicting no change", "least_change_taken_as_resolved": "22%"}, "refractive index": {"bar": "missed, with an error in a change of 11%, against a bar of 3.5% and 22% for predicting no change", "least_change_taken_as_resolved": "13%"}, "mean bond length": {"bar": "missed, with an error in a change of 2.7% among films, against a bar of 2% and 22% for predicting no change", "least_change_taken_as_resolved": "4%"}, "mean coordination number": {"bar": "missed, with an error in a change of 13% (15% among films), against a bar of 10% and 69% for predicting no change", "least_change_taken_as_resolved": "17%"}}, "failed": {"Tauc gap, between like materials": "an error in a change of 29%, against a bar of 9% and 24% for predicting no change"}}, "atoms_in_the_cell": {"Ge": 8, "Sb": 36, "Te": 56}, "density_g_per_cm3": 5.837, "youngs_modulus_gpa": null, "mean_coordination": 2.64, "mean_bond_length_angstrom": 2.844, "formation_energy_ev_per_atom": 0.012, "refractive_index": 5.135, "tauc_gap_ev": 0.58, "bulk_modulus_gpa": null, "shear_modulus_gpa": null, "electronic_dielectric_constant": null, "hse06_gap_between_levels_at_gamma_ev": 0.686, "failures": [], "structure_from_the_learned_potential": {"cubic_cell_side_angstrom": 14.933, "positions_angstrom": {"Ge": [[14.774, 6.193, 2.261], [5.41, 9.111, 7.54], [3.036, 8.573, 4.211], [11.158, 4.911, 14.89], [2.233, 1.772, 14.374], [1.094, 12.938, 9.473], [10.954, 6.198, 7.088], [11.147, 1.257, 1.906]], "Sb": [[13.341, 12.976, 11.824], [13.622, 6.507, 11.163], [7.335, 4.796, 0.516], [2.095, 4.716, 10.071], [14.01, 10.754, 6.196], [11.234, 8.165, 2.107], [6.576, 5.422, 9.981], [11.436, 13.986, 8.314], [5.192, 1.868, 8.539], [6.584, 2.209, 1.715], [8.511, 6.561, 5.984], [7.896, 9.345, 11.331], [9.184, 1.979, 8.989], [12.033, 9.262, 11.131], [7.453, 1.046, 13.882], [13.036, 12.685, 1.053], [3.592, 12.101, 5.85], [12.475, 4.898, 5.343], [4.873, 14.161, 2.711], [6.628, 0.49, 11.123], [3.959, 8.486, 11.642], [14.672, 4.187, 7.056], [4.489, 5.175, 6.153], [9.733, 9.787, 0.185], [1.155, 0.271, 6.484], [5.781, 11.253, 0.103], [0.736, 0.567, 1.477], [7.345, 12.822, 10.132], [2.557, 5.798, 12.773], [6.84, 10.253, 3.819], [4.096, 14.058, 11.768], [11.728, 2.048, 13.081], [9.727, 10.249, 7.419], [3.107, 4.616, 2.217], [12.889, 2.96, 9.012], [8.562, 14.439, 4.474]], "Te": [[6.322, 7.137, 12.517], [2.178, 1.244, 11.793], [5.747, 4.441, 3.434], [7.812, 11.727, 13.054], [0.881, 4.106, 14.449], [8.48, 14.297, 7.887], [3.561, 7.176, 1.084], [7.152, 3.603, 7.354], [7.224, 8.75, 1.063], [5.941, 0.228, 5.192], [8.429, 3.588, 13.04], [2.045, 6.103, 5.006], [10.63, 0.314, 11.076], [12.979, 6.957, 0.235], [14.557, 10.861, 8.961], [0.621, 7.839, 12.751], [7.836, 13.359, 1.874], [12.794, 3.152, 1.23], [14.24, 3.628, 11.467], [4.442, 3.218, 14.843], [6.463, 11.481, 6.578], [13.167, 10.336, 2.722], [4.149, 6.527, 8.897], [3.397, 13.639, 8.526], [3.466, 10.135, 13.878], [12.758, 10.756, 13.524], [9.593, 5.393, 2.135], [12.709, 14.565, 3.242], [11.979, 8.508, 7.887], [2.494, 9.669, 6.708], [11.511, 12.215, 5.958], [13.537, 7.304, 4.42], [0.566, 12.847, 4.968], [1.197, 12.346, 11.986], [3.087, 2.846, 6.931], [9.221, 2.143, 3.503], [10.164, 11.38, 10.23], [1.148, 8.501, 1.758], [5.691, 7.855, 4.752], [2.694, 0.907, 3.49], [10.165, 0.121, 14.597], [11.064, 1.544, 6.826], [14.458, 0.068, 8.882], [10.046, 7.749, 12.433], [14.336, 2.005, 5.124], [4.817, 3.351, 11.007], [0.995, 12.799, 0.887], [9.479, 8.92, 4.705], [0.241, 6.799, 8.861], [13.794, 0.199, 13.659], [4.028, 11.304, 2.976], [4.599, 14.105, 14.568], [7.931, 7.926, 8.433], [10.13, 11.719, 2.313], [10.795, 4.916, 9.383], [5.098, 10.532, 10.077]]}}, "structure_relaxed_by_dft": {"cubic_cell_side_angstrom": 15.103, "positions_angstrom": {"Ge": [[14.891, 6.27, 2.337], [5.398, 9.184, 7.763], [3.23, 8.597, 4.277], [11.27, 4.934, 15.088], [2.343, 1.809, 14.43], [1.117, 13.123, 9.487], [11.095, 6.323, 7.31], [11.269, 1.24, 1.892]], "Sb": [[13.561, 13.06, 11.97], [13.66, 6.693, 11.555], [7.417, 4.9, 0.447], [1.758, 4.735, 10.23], [14.153, 10.958, 6.177], [11.335, 8.287, 2.132], [6.496, 5.553, 10.148], [11.578, 14.157, 8.148], [5.228, 1.898, 8.758], [6.583, 2.376, 1.676], [8.618, 6.693, 6.275], [7.979, 9.505, 11.554], [9.308, 1.966, 9.098], [12.149, 9.296, 11.378], [7.626, 1.268, 13.989], [13.232, 12.801, 1.107], [3.64, 12.173, 5.949], [12.511, 5.042, 5.439], [4.948, 14.247, 2.753], [6.961, 0.553, 11.233], [3.902, 8.578, 11.712], [14.761, 4.312, 7.059], [4.563, 5.201, 6.345], [9.841, 9.946, 0.214], [1.189, 0.311, 6.406], [5.799, 11.242, 0.204], [0.845, 0.586, 1.353], [7.508, 13.003, 10.209], [2.404, 5.786, 12.916], [6.955, 10.335, 4.048], [4.404, 14.228, 11.897], [11.943, 1.979, 13.119], [9.856, 10.336, 7.634], [3.077, 4.723, 2.34], [13.095, 2.922, 8.971], [8.663, 14.659, 4.388]], "Te": [[6.273, 7.219, 12.633], [2.402, 1.164, 11.839], [5.765, 4.579, 3.4], [7.688, 11.794, 13.273], [0.808, 4.016, 14.529], [8.546, 14.479, 7.967], [3.484, 7.234, 1.105], [7.195, 3.542, 7.55], [7.366, 8.888, 1.171], [6.042, 0.256, 5.145], [8.627, 3.785, 13.168], [2.212, 6.158, 5.071], [11.025, 0.333, 11.026], [13.057, 6.998, 0.302], [14.757, 11.025, 8.944], [0.591, 7.907, 13.063], [7.961, 13.491, 1.87], [12.864, 3.17, 1.327], [14.469, 3.393, 11.4], [4.42, 3.368, 15.032], [6.432, 11.608, 6.717], [13.314, 10.439, 2.744], [4.098, 6.618, 8.934], [3.431, 13.902, 8.637], [3.504, 10.19, 14.032], [13.059, 10.849, 13.697], [9.654, 5.509, 2.09], [12.956, 14.782, 3.225], [12.126, 8.639, 8.132], [2.555, 9.712, 6.713], [11.611, 12.295, 5.921], [13.718, 7.386, 4.513], [0.555, 13.016, 4.907], [1.246, 12.484, 12.007], [3.189, 2.832, 6.991], [9.278, 2.169, 3.398], [10.09, 11.599, 10.524], [1.127, 8.576, 1.906], [5.87, 7.905, 4.929], [2.763, 0.869, 3.428], [10.236, 0.157, 14.688], [11.06, 1.5, 6.761], [14.619, 0.062, 8.747], [10.074, 7.834, 12.635], [14.623, 2.169, 5.1], [4.839, 3.452, 11.145], [1.035, 12.964, 0.84], [9.657, 8.971, 4.932], [0.069, 6.866, 9.187], [13.953, 0.102, 13.826], [4.153, 11.381, 3.117], [4.897, 14.309, 14.685], [8.006, 8.147, 8.612], [10.267, 11.852, 2.344], [10.992, 4.844, 9.49], [5.023, 10.587, 10.184]]}}, "structure_as_vasp_had_left_it": {"cubic_cell_side_angstrom": 15.106, "positions_angstrom": {"Ge": [[14.888, 6.258, 2.329], [5.403, 9.194, 7.757], [3.213, 8.59, 4.258], [11.268, 4.915, 15.104], [2.347, 1.805, 14.44], [1.119, 13.123, 9.492], [11.084, 6.319, 7.311], [11.286, 1.231, 1.91]], "Sb": [[13.564, 13.078, 11.965], [13.661, 6.661, 11.533], [7.414, 4.91, 0.463], [1.825, 4.75, 10.225], [14.158, 10.946, 6.185], [11.326, 8.273, 2.134], [6.502, 5.553, 10.147], [11.588, 14.164, 8.167], [5.225, 1.886, 8.764], [6.6, 2.368, 1.686], [8.603, 6.689, 6.264], [7.978, 9.507, 11.544], [9.31, 1.972, 9.111], [12.148, 9.298, 11.36], [7.624, 1.271, 13.993], [13.23, 12.798, 1.102], [3.627, 12.173, 5.937], [12.513, 5.026, 5.447], [4.939, 14.256, 2.742], [6.948, 0.562, 11.226], [3.902, 8.58, 11.711], [14.778, 4.324, 7.074], [4.557, 5.199, 6.33], [9.845, 9.946, 0.2], [1.198, 0.316, 6.413], [5.799, 11.264, 0.194], [0.819, 0.586, 1.36], [7.508, 13.008, 10.217], [2.427, 5.81, 12.927], [6.953, 10.334, 4.029], [4.388, 14.235, 11.878], [11.956, 2.006, 13.127], [9.858, 10.345, 7.633], [3.068, 4.703, 2.322], [13.105, 2.925, 8.988], [8.659, 14.641, 4.401]], "Te": [[6.28, 7.232, 12.64], [2.385, 1.183, 11.835], [5.761, 4.576, 3.408], [7.703, 11.806, 13.265], [0.828, 4.03, 14.556], [8.554, 14.488, 7.966], [3.487, 7.232, 1.107], [7.189, 3.554, 7.561], [7.362, 8.894, 1.167], [6.033, 0.246, 5.15], [8.616, 3.8, 13.171], [2.194, 6.15, 5.069], [11.027, 0.345, 11.036], [13.052, 6.993, 0.287], [14.762, 11.019, 8.96], [0.577, 7.905, 13.051], [7.957, 13.489, 1.872], [12.88, 3.174, 1.36], [14.48, 3.435, 11.423], [4.438, 3.366, 15.034], [6.433, 11.612, 6.71], [13.312, 10.435, 2.745], [4.093, 6.624, 8.939], [3.439, 13.893, 8.627], [3.497, 10.191, 14.039], [13.049, 10.865, 13.693], [9.66, 5.505, 2.116], [12.992, 14.781, 3.239], [12.128, 8.637, 8.133], [2.54, 9.707, 6.704], [11.614, 12.3, 5.929], [13.706, 7.38, 4.507], [0.565, 13.009, 4.912], [1.252, 12.492, 12.019], [3.179, 2.825, 6.993], [9.282, 2.157, 3.417], [10.123, 11.588, 10.519], [1.12, 8.577, 1.902], [5.864, 7.902, 4.932], [2.75, 0.872, 3.436], [10.245, 0.171, 14.698], [11.087, 1.516, 6.781], [14.625, 0.071, 8.763], [10.075, 7.832, 12.636], [14.637, 2.176, 5.099], [4.82, 3.457, 11.149], [1.037, 12.965, 0.833], [9.661, 8.967, 4.924], [0.084, 6.866, 9.172], [13.96, 0.114, 13.838], [4.158, 11.374, 3.099], [4.897, 14.311, 14.676], [8.001, 8.146, 8.612], [10.277, 11.851, 2.343], [10.986, 4.845, 9.504], [5.035, 10.602, 10.188]]}}, "notes_on_the_results": {"why_null": "Values of youngs_modulus_gpa, bulk_modulus_gpa, shear_modulus_gpa and electronic_dielectric_constant that aren't known to be sound are left out."}, "run_times": ["melt and quench on a learned NEP in LAMMPS, and an anneal on PET-MAD-S 1.6, 6 runs (100 atoms): 981 to 1,308 s each on 4 vCPUs (AMD EPYC).", "r²SCAN+rVV10 relaxation in our DFT code, 5 runs (100 atoms): 103 to 230 s each on 8 vCPUs (AMD EPYC).", "r²SCAN optical spectrum and HSE06 levels in our DFT code, 5 runs (100 atoms): 127 to 271 s each on 16 vCPUs (AMD EPYC, Intel Xeon)."]}